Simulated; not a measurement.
{"formula": "CsCuZnSe2", "space_group": "Cmme", "property": "Bader charges", "method": {"name": "r²SCAN+rVV10, with Bader's analysis of the density", "program": "our DFT code", "known_error": "In our tests on over 100 crystals, our DFT code's and VASP's mean charges of an element differed by 0.01 e in the median, and by about 0.3 e at most, in perchlorates, where our DFT code's match a calculation with all the electrons."}, "notes": ["A Bader charge is not an oxidation state: in a salt it's usually smaller, and in an alloy it also counts how the atoms share the space.", "Our own script averages the atoms' charges, and gives any maximum of the density on a bond between two like atoms of a non-metal or metalloid to those atoms.", "The remaining notes are on the crystal's structure and ground state.", "r²SCAN+rVV10 puts Cu's and Ag's filled d levels too high, so such a compound's gap is typically 0.6 to 1.1 eV too narrow, and can close."], "values": {"mean_charges_e": {"Cs": 0.8, "Cu": 0.28, "Zn": 0.79, "Se": -0.93}, "mean_basin_volumes_Å3": {"Cs": 36.2, "Cu": 18.5, "Zn": 14.0, "Se": 32.5}}, "structure": {"cell": {"a": 6.154, "b": 14.004, "c": 6.201}, "sites": [["Cs", "4g", 0, 0.25, 0.2331], ["Cu", "4c", 0, 0, 0], ["Zn", "4b", 0.25, 0, 0.5], ["Se", "8m", 0, 0.1017, 0.7167]], "relaxed_in": "r²SCAN+rVV10", "starting_structure": "a calculated one from the Alexandria database"}, "ground_state": {"method": "r²SCAN+rVV10", "program": "our DFT code", "energy_above_hull_meV_per_atom": 37, "magnetic_order": "none"}, "run_times": {"this_property": ["Our DFT code, r²SCAN+rVV10 single point with Bader charges (10 atoms, 144 k-points): 31 s on 4 vCPUs (Intel Xeon)."]}}